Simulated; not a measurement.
{"formula": "K2AuBr2Cl2", "space_group": "Fmmm", "property": "relaxed structure and formation energy", "method": {"name": "r²SCAN+rVV10", "program": "dft"}, "notes": ["A learned potential took the relaxation's first steps, and DFT finished it. No distortion of lower symmetry was looked for, except any that an order of spins or orbitals brings, so the crystal may be unstable against one.", "The values with spin–orbit coupling rest on a further run, with no atom moved and the spins started along c. All the others leave it out.", "The hull is built from a list of measured and predicted phases of these elements, in the same method. Most of those were relaxed by a learned potential and then loosely by DFT, which in a few left the potential's cell as it was.", "In our tests the cohesive energies of 22 transition metals missed by 0.4 eV per atom on average, and a compound carries its elements' errors in proportion.", "The formation energy is relative to bcc K, fcc Au, solid Br₂ and Cl₂ molecules.", "Our list of phases has no other structure of this formula, so none was compared.", "Its gap is called direct or indirect in the zone of the magnetic cell, which is twice as large as the crystal's primitive cell and folds its bands.", "Without a U, the gap in r²SCAN+rVV10 of a compound with moments on an open d shell can be several times too narrow.", "r²SCAN+rVV10 can choose the wrong magnetic order, or give one to a crystal that really has none."], "caution": "Some of these results are doubtful; see the notes after them.", "values": {"formation_energy_eV_per_atom": -1.353, "energy_above_hull_meV_per_atom": 43, "cohesive_energy_eV_per_atom": 2.96, "band_gap_eV": 0.47, "gap_is_direct": false, "least_direct_gap_eV": 0.71, "density_g_per_cm3": 3.95, "volume_Å3_per_atom": 30.38, "magnetic_order": "antiferromagnetic", "kind_of_order_is_decided_in_this_method": true, "net_moment_μB_per_formula_unit": 0.0, "formation_energy_with_spin_orbit_eV_per_atom": -1.35, "band_gap_with_spin_orbit_eV": 0.46, "dimensions_of_bonding": 3, "is_polar": false, "nearest_neighbours_Å": {"Au–Cl": 2.42, "Au–Br": 2.6, "K–Cl": 3.16}, "neighbours": {"K": "4 Cl at 3.16 Å and 4 Br at 3.40 Å [distorted KCl₄Br₄ cube]", "Au": "2 Cl at 2.42 Å and 2 Br at 2.60 Å [AuCl₂Br₂ square]", "Br": "1 Au at 2.60 Å and 4 K at 3.40 Å", "Cl": "1 Au at 2.42 Å and 4 K at 3.16 Å"}, "lowest_mixture_of_other_formulas": [{"formula": "KAuBr4", "space_group": "P2_1/c", "share_of_atoms": 0.429, "formation_energy_eV_per_atom": -0.835, "structure_is_from": "the Materials Project"}, {"formula": "KCl", "space_group": "Fm-3m", "share_of_atoms": 0.381, "formation_energy_eV_per_atom": -2.288, "structure_is_from": "the Materials Project"}, {"formula": "KAuCl4", "space_group": "P2_1/c", "share_of_atoms": 0.143, "formation_energy_eV_per_atom": -1.166, "structure_is_from": "the Materials Project"}, {"formula": "Au", "share_of_atoms": 0.048}], "energy_above_that_mixture_meV_per_atom": 43}, "structure": {"cell": {"a": 8.15, "b": 9.592, "c": 10.882}, "sites": [["K", "8f", 0.25, 0.25, 0.25], ["Au", "4a", 0, 0, 0], ["Br", "8h", 0, 0.2707, 0], ["Cl", "8i", 0, 0, 0.2221]], "relaxed_in": "r²SCAN+rVV10", "before_relaxation": {"source": "a calculated one from the Alexandria database", "space_group": "Fmmm", "cell": {"a": 8.574, "b": 9.95, "c": 10.923}, "sites": [["K", "8f", 0.25, 0.25, 0.25], ["Au", "4a", 0, 0, 0], ["Br", "8h", 0, 0.2623, 0], ["Cl", "8i", 0, 0, 0.2246]]}}, "notes_on_the_results": {"notes": ["A non-collinear magnetic order, of which none was calculated, is likely to be lower."], "on_the_method": {"known_error": "On compounds with a large volume per atom in our tests, it missed measured formation enthalpies by 0.06 eV per atom and volumes by 1.7% on average. Its competing phases and elements may have used any of our builds. Put on one zero, their energies agreed within 0.13 meV per atom in nine of ten, but about one magnetic run in fifty ended in another state."}}, "run_times": {"relaxation_and_ground_state": ["The learned potential PET-MAD, first guess at the structure, which DFT may not use (7 atoms): 9 s on 4 vCPUs (AMD EPYC).", "r²SCAN+rVV10 single point, 5 runs (7 atoms): from 8 s (105 k-points, light settings) to 14 s (128 k-points, spin-polarised, light settings) on 4 vCPUs (Intel Xeon), summing to 58 s.", "r²SCAN+rVV10 single point, 6 runs (spin-polarised): from 7 s (14 atoms, 48 k-points, light settings) to 16 s (14 atoms, 96 k-points) on 16 vCPUs (Intel Xeon), summing to 60 s.", "r²SCAN+rVV10 relaxation (7 atoms, 192 k-points, spin-polarised, 7 steps): 42 s on 16 vCPUs (Intel Xeon).", "r²SCAN+rVV10 single point with band energies, 3 runs (14 atoms, spin-polarised): from 9 s (32 k-points, bands at 12 k-points) to 20 s (96 k-points, bands at 48 k-points) on 16 vCPUs, summing to 49 s.", "r²SCAN+rVV10+SOC single point with band energies (14 atoms, 32 k-points, bands at 12 k-points): 27 s on 16 vCPUs (Intel Xeon).", "Together these used 52 vCPU-minutes."]}}